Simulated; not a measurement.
{"property": "cleavage", "host": "Al", "host_structure": "fcc", "plane": "(2 1 1)", "series": ["The cleavage of fcc Al", "The cleavage of fcc crystals on (2 1 1)"], "definition": "The work of separation is the energy to part the crystal at a cut, per unit area, and so is the sum of the two new faces' energies. The rigid one moves the two sides apart with no atom relaxed, and the traction is its slope with the opening. The cut is the one with the lowest relaxed work that was found in the plane's own cell, and the lowest work also counts any wider cell that was searched. Griffith's toughness is the stress intensity at which a sharp mode-I crack on this plane releases the lowest work, by anisotropic elasticity in plane strain. It is given as a range over the directions of the crack's front. It leaves out lattice trapping and plastic flow, so a ductile metal's real toughness is far higher. The z axis is the plane's normal, so a slab's upper face is (2 1 1).", "method": "r²SCAN in VASP 6.6.1 (a patched build), on 19 atoms that are 15.5 Å thick, in a cell of 2.82 × 6.91 Å, with about 12.5 Å of vacuum once they're apart. The learned potential PET-MAD ranked 1 cut of the plane's own cell, and searched the lowest for other forms, in 32 relaxations from shakes and bursts of heat. It searched 3 doubled cells likewise, for reconstructions and stepped cuts, in 165 more. r²SCAN then relaxed the starts that are listed, and every value and structure here is DFT's. No atom was added or removed, and a reconstruction of a longer period would be missed. Proposed forms in which a layer peels off, or a whole dense plane of a clean face slides onto other sites, were left out, since in a metastable crystal they begin another phase. The slab's middle, with 5 of its atoms, was held as in the crystal. The rest was relaxed on 100 k-points, and the energy is on 288 k-points, with Methfessel–Paxton smearing of 0.4 eV and, where its faces differ, a dipole correction. A relaxation had that only if the slab has a gap and its two vacuum levels differ by over 1 eV. The closed cell has the same points in the plane, and its cut was opened by lengthening its third vector, with fewer points along that as it opens, which can move the curve's tail by up to 3% of the work. All values are from plane waves to 600 eV and the PAW dataset Al. Stresses were corrected for the basis's Pulay stress. The clean cells were run without spin. PBEsol, RPBE and r²SCAN+rVV10 repeated the key energies, and the traction at r²SCAN's peak, as single points on its structures, strained to their own lattices, but for r²SCAN+rVV10, which is on r²SCAN's. The other functionals had the starting moments of r²SCAN's magnetic states, and tried no others. Bader's charges are from critic2. Neighbours are listed out to 3.44 Å, or to 1.22 times the nearest one's distance if that is more, and gaps are those on the k-mesh. There is no spin–orbit coupling, zero-point motion or temperature.", "known_errors": "The main method missed its check against published measurements, most of them taken from abstracts or at second hand: Griffith's toughness was off by 64% (1.3 MPa√m) at the median of 12 measured planes of metallic crystals, and too low in 9, as plastic flow adds to the real one, and the order was right in 60% of the pairs whose measurements differ by over 30%. The plane of lowest toughness was one that is seen to cleave most readily in 36 of 47 crystals. In a sample of planes, a finer k-mesh or a thicker slab moved the work by under 1%, but by 3% where a face reconstructs deeply. Single points in a second code, our DFT code, on the same structures gave most works within 2%, and all within about 4%. With dispersion a slab still attracts its images: twice the vacuum raised such functionals' works by up to 0.013 J/m², which is 3% of a layered crystal's. A harder search of the wider cells was then added wherever a wider form competes, except in metallic elements, but such a plane may have a still lower one. The traction is that of the cut of the lowest rigid work, and on the learned potential another cut's peak is over 10% lower in 4% of planes.", "rigid_work_of_separation_J_per_m2": {"r2SCAN": 2.24, "PBEsol": 2.29, "RPBE": 1.79, "r2SCAN+rVV10": 2.56}, "relaxed_work_of_separation_J_per_m2": {"r2SCAN": 2.2, "PBEsol": 2.24, "RPBE": 1.748, "r2SCAN+rVV10": 2.52}, "agreement_on_the_lowest_work": "The methods span 0.772 J/m², or 35% of their mean size.", "peak_traction_GPa": {"r2SCAN": 14.2, "PBEsol": 12.5, "RPBE": 11.1, "r2SCAN+rVV10": 14.6}, "agreement_on_the_traction": "The methods span 3.5 GPa, or 27% of their mean size.", "opening_at_the_peak_r2SCAN_ang": 0.54, "Griffith_toughness_r2SCAN_MPa_sqrt_m": [0.52, 0.53], "stiffness_along_the_normal_r2SCAN_GPa": 154, "cut": {"bonds_broken_in_the_cell": "10 Al–Al of 2.82 Å", "outermost_atoms": "1 Al on both faces", "gap_between_its_atomic_planes_ang": 0.81, "bonds_broken_per_nm2": 51.3, "rigid_work_per_broken_bond_r2SCAN_eV": 0.27}, "perfect_crystal_r2SCAN": {"space_group": "Fm-3m (225)", "conventional_cell_to_which_the_indices_refer": {"a_ang": 3.988}, "atoms": [{"element": "Al", "neighbours_ang": "12 Al at 2.820", "bader_charge_e": 0.0}]}, "rigid_opening_r2SCAN": {"columns": ["opening_ang", "energy_J_per_m2", "traction_GPa"], "rows": ["0 | 0.0 | 0.02", "0.15 | 0.064 | 7.75", "0.3 | 0.217 | 12.0", "0.45 | 0.414 | 13.9", "0.54 | 0.542 | 14.2", "0.6 | 0.627 | 14.1", "0.8 | 0.898 | 12.8", "1.05 | 1.187 | 10.3", "1.4 | 1.492 | 7.37", "1.9 | 1.789 | 4.71", "2.6 | 2.031 | 2.39", "3.6 | 2.181 | 0.81", "apart | 2.241 | –"]}, "starts_on_the_coarser_mesh_r2SCAN": [{"start": "the rigid cut", "work_J_per_m2": 2.2, "ended": "as the one given"}, {"start": "a shake of the best", "work_J_per_m2": 2.2}], "relaxed_slab_r2SCAN": {"work_function_eV": 4.16, "outermost_atoms_of_either_face": [{"element": "Al", "depth_ang": 0.0, "moved_outwards_ang": -0.09, "moved_sideways_ang": 0.04, "neighbours_ang": "3 Al at 2.769, 2 Al at 2.791, 2 Al at 2.820", "bader_charge_e": -0.02}, {"element": "Al", "depth_ang": 0.77, "moved_outwards_ang": -0.05, "moved_sideways_ang": 0.01, "neighbours_ang": "2 Al at 2.768, 2 Al at 2.778, 4 Al at 2.816, 1 Al at 2.824", "bader_charge_e": 0.0}, {"element": "Al", "depth_ang": 1.45, "moved_outwards_ang": 0.09, "moved_sideways_ang": 0.02, "neighbours_ang": "3 Al at 2.776, 2 Al at 2.820, 5 Al at 2.875", "bader_charge_e": 0.11}, {"element": "Al", "depth_ang": 2.41, "moved_outwards_ang": -0.06, "moved_sideways_ang": 0.01, "neighbours_ang": "1 Al at 2.771, 2 Al at 2.781, 2 Al at 2.791, 5 Al at 2.822, 2 Al at 2.874", "bader_charge_e": -0.04}], "structure": {"cell_ang": [[2.82, 0.0, 0.0], [0.0, 6.908, 0.0], [0.0, 0.0, 27.2]], "atoms_ang": ["Al 1.410 -2.341 6.341", "Al 2.820 -4.595 7.109", "Al 4.230 -6.890 7.793", "Al 5.640 -9.204 8.749", "Al 7.050 -11.517 9.542", "Al 8.460 -13.816 10.300", "Al 9.870 -16.114 11.146", "Al 11.280 -18.420 11.949", "Al 12.690 -20.723 12.763", "Al 14.100 -23.025 13.577", "Al 15.510 -25.328 14.391", "Al 16.920 -27.631 15.205", "Al 18.330 -29.937 16.008", "Al 19.740 -32.235 16.853", "Al 21.150 -34.534 17.611", "Al 22.560 -36.847 18.404", "Al 23.970 -39.161 19.360", "Al 25.380 -41.456 20.044", "Al 26.790 -43.710 20.813"]}}, "run_times": ["r²SCAN relaxation of the crystal, in VASP (1 atoms): 97 s on 16 vCPUs (AMD EPYC).", "a search of cuts and their faces on the learned potential PET-MAD (19 atoms): 154 s on 16 vCPUs (AMD EPYC).", "r²SCAN relaxation of a slab, in VASP (19 atoms): 418 s on 16 vCPUs (AMD EPYC).", "r²SCAN relaxation of a slab, from a shake, in VASP (19 atoms): 551 s on 16 vCPUs (AMD EPYC).", "r²SCAN single point of the closed cell, in VASP (19 atoms): 1,306 s on 16 vCPUs (AMD EPYC).", "r²SCAN single point of a slab, in VASP, 2 runs (19 atoms): 666 to 685 s each on 16 vCPUs (AMD EPYC).", "r²SCAN single point of a partly opened cut, in VASP, 11 runs (19 atoms): 899 to 1,861 s each on 16 vCPUs (AMD EPYC, Intel Xeon).", "PBEsol relaxation of the crystal, in VASP (1 atoms): 20 s on 16 vCPUs (AMD EPYC).", "PBEsol single point of the closed cell, in VASP (19 atoms): 579 s on 16 vCPUs (AMD EPYC).", "PBEsol single point of a slab, in VASP, 2 runs (19 atoms): 241 to 275 s each on 16 vCPUs (AMD EPYC).", "PBEsol single point of a partly opened cut, in VASP (19 atoms): 504 s on 16 vCPUs (AMD EPYC).", "RPBE relaxation of the crystal, in VASP (1 atoms): 23 s on 16 vCPUs (AMD EPYC).", "RPBE single point of the closed cell, in VASP (19 atoms): 415 s on 16 vCPUs (AMD EPYC).", "RPBE single point of a slab, in VASP, 2 runs (19 atoms): 203 to 254 s each on 16 vCPUs (AMD EPYC).", "RPBE single point of a partly opened cut, in VASP (19 atoms): 642 s on 16 vCPUs (AMD EPYC).", "r²SCAN+rVV10 single point of the closed cell, in VASP (19 atoms): 648 s on 16 vCPUs (AMD EPYC).", "r²SCAN+rVV10 single point of a slab, in VASP, 2 runs (19 atoms): 524 to 1,217 s each on 16 vCPUs (AMD EPYC, Intel Xeon).", "r²SCAN+rVV10 single point of a partly opened cut, in VASP (19 atoms): 2,232 s on 16 vCPUs (AMD EPYC).", "a search of faces in a wider cell on the learned potential PET-MAD, 3 runs (38 atoms): 248 to 330 s each on 16 vCPUs (AMD EPYC).", "r²SCAN phonons and stiffness of the unstrained crystal, in VASP (32 atoms): 5,259 s on 32 vCPUs (AMD EPYC)."]}